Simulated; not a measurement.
{"title": "Selective deposition: binding and first reactions of Mo(CO)₆ [hexacarbonylmolybdenum] on α-cristobalite SiO₂(101) with 4.9 Si–H per nm²", "notation": "A star marks what is bound to the surface. CO is carbonyl.", "series": [{"series": "Selective deposition: Mo(CO)₆ [hexacarbonylmolybdenum] on each surface", "what_changes": "the surface"}, {"series": "Selective deposition: each precursor on α-cristobalite SiO₂(101) with 4.9 Si–H per nm²", "what_changes": "the precursor"}], "method": {"slab": "The slab was cut from the bulk crystal, with two sheets of tetrahedra. Its lowest layers are held at the bulk's places, and their cut bonds are capped with H. Its top was annealed with the learned potential PET-MAD-S 1.6, and r²SCAN+rVV10 then chose among several forms. For this record DFT relaxed all but the 40 held atoms of the slab's 104 (Si₃₂H₁₆O₅₆), in a periodic cell of 12.86 by 12.86 Å at 99° (1.63 nm²) that is 30 Å high.", "dft": "Plane-wave PAW DFT, with a cutoff of 540 eV (around which the plane waves fade out), the Γ point alone, Gaussian smearing of 0.01 eV and a dipole correction. Each gas is one molecule in a box, at the same cutoff. Structures were converged on r²SCAN+rVV10's own forces, to 0.03 eV/Å unless a doubt says otherwise, by our optimiser, in which a learned potential only chooses the next point. Each energy is then a single point with a search for lower electronic states, magnetic ones included. The values in HSE06-D3(BJ), optB88-vdW, rev-vdW-DF2 and ωB97M-V are such single points on r²SCAN+rVV10's structures, and not those methods' own minima or saddles.", "search_for_poses": "Poses of the whole molecule were proposed by the learned potential PET-MAD-S 1.6.0 and another learned potential, from 240 starts and by brief heating. DFT relaxed 6 of the lowest. The bound state is the lowest that stayed whole, of those and of the reactions' own starts, and a lower one may exist.", "search_for_reactions": "The sorts of reaction were chosen by rule, from the molecule's groups and the face's sites. Each was searched with the potential PET-MAD (PET-MAD-S 1.6, learned from r²SCAN without spin), with D3(BJ) added, from many docked starts at a few sites of each kind and from the lowest poses, by climbing from half-made bonds and by driving them. A second search with a learned potential proposed further paths. DFT followed the likeliest paths of the likeliest sorts, going by their tops and by how firmly their products are held. A product is its own path's, and a lower one may lie at another site. A saddle has a negative curvature in DFT, and was followed down on both sides. No barrier was searched for between the gas, the bound state and a path's own start. A lower path, or another reaction altogether, may exist.", "warnings": "The optimiser's points go through the program's interface for dynamics, which can warn of a trajectory's energy whenever the search jumps to an unrelated structure. A real change of electronic state at a given structure shows against its single point, and is then listed as a doubt.", "states": "All of these are r²SCAN+rVV10's, unless a key names another method. An atom's number is its place in the cell, and a bonded neighbour is any atom within about 1.3 times the sum of the covalent radii, which at a saddle can be a mere contact. Energies count from the surface before the step, with any arriving gas far away. An imaginary wavenumber is from DFT's curvature along a direction that the optimiser's model gave, so its size is a lower limit. A slab's gap and edges are those of the whole thin slab at its k-points, surface states and underside included, so they aren't the material's own. Where a molecule has no bound empty level, its LUMO is a state of its box. The dipole is the whole cell's, and is positive where its positive end is on top. Lists of vibrations hold the other atoms still, and so can give a smaller imaginary one. Positions are those of the molecule and the atoms that hold it, with the vacuum along +z."}, "known_errors": ["This method's transition states missed our check against measurements: r²SCAN+rVV10 put 18 of 19, mostly of small molecules on silicon and metals, lower against the gas than experiments do, and was off by 0.38 eV on average (76% of their mean size, or 3.7 decades in a rate at 250 °C), and rev-vdW-DF2 by 0.30 eV (59%). A second check judged r²SCAN+rVV10's mean errors by pass marks that we fixed beforehand. Its measurements are mostly of small molecules, and its desorptions mostly of weakly bound ones, near 200 K. The 55 free-energy barriers to desorption from metals were 22% off, mostly too high, which passes, but is no better than guessing one value for all (rev-vdW-DF2 was 30% off, mostly too low, and misses). Without Au and Ag r²SCAN+rVV10's error is 32%, which would miss. The 31 on bare oxides and graphite were 18% off, which passes (rev-vdW-DF2 was 29% off, and misses). The 20 prefactors of desorption were 1.5 decades off, mostly too high, which only just passes, but is no better than guessing one value for all. The 16 free-energy barriers to a first reaction on metals were 26% off, mostly too low, which misses (rev-vdW-DF2 was 26% off, mostly too low, and misses). The 14 free-energy barriers to a layer's decomposition on metals were 51% off, mostly too high, which misses, and is no better than guessing one value for all (rev-vdW-DF2 was 50% off, and misses). The worst was four times too high, in a perfect layer that left its fragments no free site, and 3 more layers gave no value. The 10 chances that a precursor reacts at a collision were 4.2 decades off, too high in 8, which misses, and is no better than guessing one value for all (rev-vdW-DF2 was 4.0 decades off, too high in 8, and misses). About half of those references are our estimates from the dose that saturates a face, whereas the calculation is for its best site. The 12 chances that H₂ or CH₄ reacts at a collision with a metal were 1.6 decades off, too high in 12, which passes (rev-vdW-DF2 was 1.0 decades off, too high in 10, and passes). The 43 full layers' densities were 27% off, which misses. On metals the outcome was right for 42 of 43 molecules that react on heating, and 18 of 27 that leave whole, which misses. Another 5 of its slowest cases hadn't ended. No rate was checked for a precursor of Mo, Ru or Hf, on a native oxide, or for any precursor on a layer.", "In r²SCAN+rVV10, 39 bound states moved by 0.02 eV on average (1% of the binding), and by 0.2 eV at most. The tops of 34 fastest reactions moved by 0.11 eV (11% of the barrier): four were lower by 0.1 to 0.5 eV, and three were higher, the worst by 0.8 and 1.2 eV. Once a slower reaction's top fell by 0.5 eV, which made it the fastest. Both searches share their potentials and their rules for sites, so they can miss the same path.", "Outside the rates, energies are electronic ones, extrapolated to no smearing, with no zero-point, thermal or entropy terms and no spin–orbit coupling. They hold for this slab and coverage, and the slab's size wasn't varied for this case.", "The face is one ideal slab, without steps, defects or impurities other than any that its description names, and it carries one such molecule in each cell.", "These are calculated steps on ideal slabs, and no forecast of whether or where a film grows, even where the methods agree. A rule that we built on such steps called 22 of 50 published cases of selective deposition rightly (44%), where always saying “no selectivity” gets 25."], "binding": {"value": {"quantity": "adsorption energy, which is negative where it binds. With its sign turned it's the barrier to desorption, if none lies in the way of adsorption", "eV": {"r²SCAN+rVV10": -0.41, "HSE06-D3(BJ)": -0.51, "optB88-vdW": -0.52, "rev-vdW-DF2": -0.33, "ωB97M-V": -0.44}, "agreement": "The slab's 5 methods with dispersion agree on the sign, and span 0.19 eV, or 46% of r²SCAN+rVV10's value."}, "relaxed_poses_above_the_lowest_in_r²SCAN+rVV10_eV": "0.00, 0.00, 0.00, 0.00, 0.08, 0.08. These are the relaxations' own energies, before any search for a lower magnetic state.", "held_by": "no bond or hydrogen bond, going by distances", "shortest_distances_Å": {"its O to the face's Si": 3.43}, "states": {"the surface alone": {"bonded_neighbours_Å": {"Si81": "H101 1.47, O85 1.62, O78 1.62, O57 1.62", "Si82": "H102 1.47, O86 1.62, O80 1.62, O58 1.62"}, "bader_charges_e": {"Si81": 3.24, "Si82": 3.24}, "gap_eV": {"r²SCAN+rVV10": 7.39, "HSE06-D3(BJ)": 8.55}, "band_edges_from_the_vacuum_eV": {"r²SCAN+rVV10": {"highest_filled": -8.14, "lowest_empty": -0.74}, "HSE06-D3(BJ)": {"highest_filled": -8.93, "lowest_empty": -0.38}}, "dipole_e_Å": 0.07}, "the free molecule": {"bonded_neighbours_Å": {"Mo105": "C114 2.05, C106 2.05, C112 2.05, C110 2.05, C108 2.05, C116 2.05", "O111": "C110 1.14", "O117": "C116 1.14"}, "bader_charges_e": {"Mo105": 1.45, "O111": -1.18, "O117": -1.18}, "homo_lumo_gap_eV": {"r²SCAN+rVV10": 3.91, "HSE06-D3(BJ)": 4.64}}, "the bound molecule": {"bonded_neighbours_Å": {"Si81": "H101 1.47, O85 1.62, O78 1.62, O57 1.63", "Si82": "H102 1.47, O86 1.62, O80 1.62, O58 1.62", "Mo105": "C114 2.05, C106 2.05, C112 2.05, C116 2.05, C110 2.06, C108 2.06", "O111": "C110 1.14", "O117": "C116 1.14"}, "bader_charges_e": {"Si81": 3.24, "Si82": 3.24, "Mo105": 1.45, "O111": -1.18, "O117": -1.18, "sum over the atoms from the gas": -0.02}, "gap_eV": {"r²SCAN+rVV10": 3.86, "HSE06-D3(BJ)": 4.59}, "dipole_e_Å": 0.05}}, "vibrations": {"method": "r²SCAN+rVV10, harmonic, with imaginary wavenumbers written as negative", "moving_atoms": "C6MoO6", "zero_point_energy_less_the_reactants_eV": 0.01, "wavenumbers_per_cm": [2162, 2065, 2063, 2046, 2035, 2032, 620, 619, 618, 529, 527, 526, 486, 485, 484, 423, 408, 407, 390, 389, 389, 342, 340, 340, 101, 91, 81, 78, 78, 76, 64, 57, 56, 37, 28, 22, 16, 14, 12]}, "positions_Å": "O57 18.19 11.02 11.75; O58 14.46 14.19 11.74; O78 16.71 13.07 12.40; O80 12.98 16.24 12.40; Si81 18.03 12.22 12.83; Si82 14.29 15.39 12.82; O85 19.33 13.18 12.83; O86 15.60 16.34 12.82; H101 17.84 11.69 14.18; H102 14.12 14.86 14.18; Mo105 16.33 17.11 16.86; C106 17.75 16.52 18.22; O107 18.54 16.21 18.98; C108 15.05 15.64 17.52; O109 14.34 14.82 17.88; C110 17.12 15.77 15.52; O111 17.60 15.00 14.82; C112 15.58 18.41 18.26; O113 15.17 19.13 19.05; C114 17.59 18.56 16.15; O115 18.29 19.37 15.75; C116 14.88 17.75 15.55; O117 14.07 18.14 14.85"}, "reactions": [{"sort": "loss of its CO to the gas", "equation": "Mo(CO)₆ → Mo(CO)₅* + CO", "reacting_bonds": {"where_the_path's_search_began": "at an O atom bonded to two Si", "bonds_to_form": ["Mo105–O85"], "bonds_to_break": ["Mo105–C106"]}, "outcome": "One saddle was found on the path.", "doubts": ["Some of these results are doubtful; see the notes after them."], "values": [{"quantity": "barrier, from the bound molecule to the highest saddle", "eV": {"r²SCAN+rVV10": 1.58, "HSE06-D3(BJ)": 1.53, "optB88-vdW": 1.54, "rev-vdW-DF2": 1.61, "ωB97M-V": 1.44}, "agreement": "The slab's 5 methods with dispersion span 0.17 eV, or 11% of r²SCAN+rVV10's value."}, {"quantity": "energy of the highest saddle, from the reactants apart", "eV": {"r²SCAN+rVV10": 1.17, "HSE06-D3(BJ)": 1.03, "optB88-vdW": 1.02, "rev-vdW-DF2": 1.29, "ωB97M-V": 0.99}, "agreement": "The slab's 5 methods with dispersion agree on the sign, and span 0.30 eV, or 26% of r²SCAN+rVV10's value."}, {"quantity": "reaction energy with all the products on the surface, from the reactants apart", "eV": {"r²SCAN+rVV10": 0.84, "HSE06-D3(BJ)": 0.66, "optB88-vdW": 0.66, "rev-vdW-DF2": 0.94, "ωB97M-V": 0.61}, "agreement": "The slab's 5 methods with dispersion agree on the sign, and span 0.33 eV, or 39% of r²SCAN+rVV10's value."}, {"quantity": "reaction energy with the by-product in the gas, from the reactants apart", "eV": {"r²SCAN+rVV10": 0.97, "HSE06-D3(BJ)": 0.82, "optB88-vdW": 0.82, "rev-vdW-DF2": 1.04, "ωB97M-V": 0.74}, "agreement": "The slab's 5 methods with dispersion agree on the sign, and span 0.30 eV, or 31% of r²SCAN+rVV10's value."}, {"quantity": "desorption energy of the by-product, which includes the surface's relaxation afterwards, with no barrier searched for", "eV": {"r²SCAN+rVV10": 0.12, "HSE06-D3(BJ)": 0.15, "optB88-vdW": 0.16, "rev-vdW-DF2": 0.11, "ωB97M-V": 0.13}, "agreement": "The slab's 5 methods with dispersion agree on the sign, and span 0.05 eV, or 42% of r²SCAN+rVV10's value."}], "states": [{"state": "the path's start", "is": "a minimum", "energy_eV": -0.41, "lengths_Å": {"Mo105–O85": 4.16, "Mo105–C106": 2.05}, "bonded_neighbours_Å": {"O85": "Si61 1.61, Si81 1.62", "Mo105": "C108 2.05, C112 2.05, C116 2.05, C106 2.05, C110 2.06, C114 2.06", "C106": "O107 1.14, Mo105 2.05"}, "bader_charges_e": {"O85": -1.68, "Mo105": 1.45, "C106": 0.94, "sum over the atoms from the gas": -0.02}, "gap_eV": {"r²SCAN+rVV10": 3.85, "HSE06-D3(BJ)": 4.59}, "dipole_e_Å": 0.05}, {"state": "the saddle", "is": "a saddle", "energy_eV": 1.17, "lengths_Å": {"Mo105–O85": 3.01, "Mo105–C106": 3.28}, "angles_deg": {"C106–Mo105–O85": 67}, "imaginary_wavenumber_per_cm": 59, "bonded_neighbours_Å": {"O85": "Si61 1.64, Si81 1.64", "Mo105": "C116 1.93, C108 2.03, C110 2.04, C112 2.05, C114 2.05", "C106": "O107 1.13"}, "bader_charges_e": {"O85": -1.68, "Mo105": 1.4, "C106": 1.17}, "gap_eV": {"r²SCAN+rVV10": 2.56, "HSE06-D3(BJ)": 3.29}, "dipole_e_Å": -0.42}, {"state": "the path's end", "is": "a minimum", "energy_eV": 0.84, "lengths_Å": {"Mo105–O85": 2.51, "Mo105–C106": 4.44}, "bonded_neighbours_Å": {"O85": "Si61 1.65, Si81 1.66, Mo105 2.51", "Mo105": "C116 1.94, C108 2.03, C110 2.04, C114 2.04, C112 2.05, O85 2.51", "C106": "O107 1.13"}, "bader_charges_e": {"O85": -1.68, "Mo105": 1.42, "C106": 1.2}, "gap_eV": {"r²SCAN+rVV10": 2.88, "HSE06-D3(BJ)": 3.61}, "dipole_e_Å": -0.51}, {"state": "the surface after the step", "is": "a minimum", "lengths_Å": {"Mo105–O85": 2.51}, "bonded_neighbours_Å": {"O85": "Si81 1.65, Si61 1.65, Mo105 2.51", "Mo105": "C116 1.94, C108 2.03, C110 2.04, C114 2.05, C112 2.05, O85 2.51"}, "bader_charges_e": {"O85": -1.68, "Mo105": 1.41}, "gap_eV": {"r²SCAN+rVV10": 2.88, "HSE06-D3(BJ)": 3.6}, "band_edges_from_the_vacuum_eV": {"r²SCAN+rVV10": {"highest_filled": -6.27, "lowest_empty": -3.39}, "HSE06-D3(BJ)": {"highest_filled": -6.63, "lowest_empty": -3.02}}, "dipole_e_Å": -0.54}, {"state": "the leaving gas", "is": "a molecule of CO", "bonded_neighbours_Å": {"C106": "O107 1.13"}, "bader_charges_e": {"C106": 1.21}, "homo_lumo_gap_eV": {"r²SCAN+rVV10": 7.82, "HSE06-D3(BJ)": 9.19}}], "vibrations_at_its_top": {"method": "r²SCAN+rVV10, harmonic, with imaginary wavenumbers written as negative", "moving_atoms": "C6MoO6", "zero_point_energy_less_the_reactants_eV": -0.03, "wavenumbers_per_cm": [2165, 2128, 2046, 2012, 2008, 2001, 640, 610, 608, 559, 558, 540, 506, 485, 425, 415, 391, 389, 375, 370, 341, 229, 129, 104, 100, 97, 92, 85, 75, 67, 65, 56, 46, 42, 39, 32, 23, 19, -60]}, "positions_Å": {"the saddle": "Si61 9.51 1.33 11.85; Si81 7.22 -0.40 12.81; O85 8.49 0.62 12.92; Mo105 9.19 1.13 15.81; C106 6.01 1.53 15.15; O107 5.19 1.44 15.92; C108 10.52 2.55 15.20; O109 11.30 3.37 15.03; C110 10.44 -0.38 15.24; O111 11.21 -1.21 15.06; C112 8.14 2.71 16.58; O113 7.64 3.60 17.10; C114 7.94 -0.24 16.68; O115 7.30 -1.00 17.25; C116 10.15 1.13 17.48; O117 10.73 1.13 18.48", "the surface after the step": "Si61 9.51 1.33 11.84; Si81 7.20 -0.40 12.76; O85 8.53 0.58 12.94; Mo105 9.05 0.97 15.36; C108 10.29 2.55 15.04; O109 11.01 3.44 15.07; C110 10.67 -0.28 15.29; O111 11.58 -0.97 15.30; C112 7.43 2.23 15.41; O113 6.53 2.94 15.46; C114 7.96 -0.55 16.17; O115 7.41 -1.36 16.77; C116 9.44 1.37 17.23; O117 9.67 1.60 18.33"}, "notes_on_the_results": {"doubts": ["Another proposed path, which might be lower, came to nothing in DFT. A fragment took another site first.", "At the saddle none of the step's own bonds is clearly forming or breaking: each is either well beyond a bond's length or little changed by the unstable mode, in which O107 moves most. So it's either a very loose saddle or that of another motion on the way, such as a group's turning. Values that rest on it are this path's, and a better path may lie lower."]}}], "rates": {"about": "Rates are by transition-state theory, from each named method's energies on r²SCAN+rVV10's structures, with a value for each temperature. The spread is the range of the methods' logarithms. rev-vdW-DF2 and optB88-vdW are close kin, so their agreement shows little. Gases are ideal, with their translation, rigid rotation, symmetry number and spin. Calculated vibrations are r²SCAN+rVV10's harmonic ones, of the whole molecule and of the surface's light atoms that it engages. A small imaginary one counts as real, and any under 50 cm⁻¹ is raised to that. Every site is taken to cover 0.2 nm², to match the calculated one, to ignore its neighbours and to trap each molecule that strikes it while it's empty. Desorption follows from that by detailed balance. “At once” marks a constant over kT/h, about 10¹³ s⁻¹, where this theory fails and no spread is given. A reaction's rate is how fast an unreacted site is converted for good, if that were its only reaction. A product can fall back until its by-product leaves, or until a further step uses it up, which is assumed to take a second. Only the time that a site spends unreacted is counted, so a rate can exceed that step's. The rate includes the wait for a molecule, so it can't exceed the collisions, and methods that all reach that limit may still differ on the barrier. Tunnelling, other conformers and a weakly bound molecule's free gliding are left out, so the spread isn't the whole error. These are single steps on an ideal face, and not rates of growth.", "celsius": [150, 250, 350, 450], "gas_pressure_Pa": 10, "log10_collisions_with_a_site_per_second": [4.2, 4.2, 4.1, 4.1], "the_whole_molecule": {"vibrations": "calculated", "entropy_of_adsorption_J_per_mol_K_at_250_C_and_1_bar": -163, "desorption": {"log10_rate_constant_per_second": {"r²SCAN+rVV10": [12.9, "at once", "at once", "at once"], "rev-vdW-DF2": ["at once", "at once", "at once", "at once"], "optB88-vdW": [11.6, 12.5, "at once", "at once"], "HSE06-D3(BJ)": [11.7, 12.7, "at once", "at once"], "ωB97M-V": [12.5, "at once", "at once", "at once"]}}, "log10_share_of_sites_taken_if_it_did_not_react": {"r²SCAN+rVV10": [-8.7, -9.5, -10.0, -10.3], "rev-vdW-DF2": [-9.7, -10.3, -10.6, -10.8], "optB88-vdW": [-7.4, -8.4, -9.0, -9.5], "HSE06-D3(BJ)": [-7.6, -8.5, -9.2, -9.6], "ωB97M-V": [-8.3, -9.1, -9.7, -10.0], "spread": [2.3, 1.9, 1.6, 1.3]}}, "reactions": [{"equation": "Mo(CO)₆ → Mo(CO)₅* + CO", "vibrations": "calculated", "over_its_transition_state_from_the_bound_molecule": {"log10_prefactor_per_second_at_250_C": 13.4, "arrhenius_activation_energy_eV_at_250_C": {"r²SCAN+rVV10": 1.57, "rev-vdW-DF2": 1.6, "optB88-vdW": 1.53, "HSE06-D3(BJ)": 1.52, "ωB97M-V": 1.42}, "log10_rate_constant_per_second": {"r²SCAN+rVV10": [-5.3, -1.7, 0.7, 2.4], "rev-vdW-DF2": [-5.7, -2.0, 0.4, 2.2], "optB88-vdW": [-4.8, -1.3, 1.0, 2.7], "HSE06-D3(BJ)": [-4.8, -1.3, 1.1, 2.8], "ωB97M-V": [-3.6, -0.4, 1.8, 3.4], "spread": [2.1, 1.6, 1.4, 1.2]}}, "log10_reverse_rate_constant_per_second": {"r²SCAN+rVV10": [7.8, 8.6, 9.1, 9.4], "rev-vdW-DF2": [7.5, 8.3, 8.9, 9.3], "optB88-vdW": [7.5, 8.3, 8.8, 9.2], "HSE06-D3(BJ)": [7.4, 8.2, 8.8, 9.2], "ωB97M-V": [7.2, 8.0, 8.6, 9.1], "spread": [0.6, 0.6, 0.5, 0.3]}, "desorption_of_its_by_product": {"log10_rate_constant_per_second": {"r²SCAN+rVV10": ["at once", "at once", "at once", "at once"], "rev-vdW-DF2": ["at once", "at once", "at once", "at once"], "optB88-vdW": [12.8, 13.0, "at once", "at once"], "HSE06-D3(BJ)": ["at once", "at once", "at once", "at once"], "ωB97M-V": ["at once", "at once", "at once", "at once"]}}, "log10_chance_that_a_colliding_molecule_reacts_before_it_leaves": {"r²SCAN+rVV10": [-18.2, -15.4, -13.4, -11.9], "rev-vdW-DF2": [-19.6, -16.4, -14.3, -12.7], "optB88-vdW": [-16.4, -13.8, -12.1, -10.8], "HSE06-D3(BJ)": [-16.5, -14.0, -12.2, -10.9], "ωB97M-V": [-16.1, -13.6, -11.9, -10.7], "spread": [3.5, 2.8, 2.4, 2.0]}, "log10_rate_per_site_per_second": {"r²SCAN+rVV10": [-14.0, -11.2, -9.3, -7.8], "rev-vdW-DF2": [-15.4, -12.3, -10.2, -8.6], "optB88-vdW": [-12.2, -9.7, -8.0, -6.7], "HSE06-D3(BJ)": [-12.3, -9.8, -8.1, -6.8], "ωB97M-V": [-11.9, -9.5, -7.8, -6.6], "spread": [3.5, 2.8, 2.4, 2.0]}}]}, "run_times": ["placing of the adsorbate's starts, by geometry alone: 5 s on 4 vCPUs (AMD EPYC).", "relaxations with a learned potential, and not DFT, 2 runs (117 atoms): 4 to 56 s each on one shared H100.", "anneals by molecular dynamics, and relaxations with a learned potential, and not DFT, 2 runs (115 to 117 atoms): 37 to 61 s each on one shared H100.", "search for poses with the learned potential PET-MAD-S 1.6.0 and D3 (117 atoms): 1,021 s on 16 vCPUs (Intel Xeon).", "r²SCAN+rVV10 relaxation, with the learned potential PET-MAD choosing the steps, 11 runs (104 to 117 atoms): 43 to 337 s each on 16 vCPUs (AMD EPYC, Intel Xeon).", "r²SCAN+rVV10 single point, with a search for lower electronic states, 9 runs (104 to 117 atoms): 76 to 439 s each on 16 vCPUs (AMD EPYC, Intel Xeon).", "r²SCAN+rVV10 relaxation of a molecule in the DFT code, with the learned potential PET-MAD choosing the steps, 2 runs (2 to 13 atoms): 12 to 85 s each on 8 vCPUs (AMD EPYC).", "r²SCAN+rVV10 single point of a molecule in the DFT code, with a search for lower electronic states, 2 runs (2 to 13 atoms): 12 to 46 s each on 8 vCPUs (AMD EPYC).", "search for the step's paths with the learned potential PET-MAD and D3(BJ) (117 atoms): 4,263 s on 16 vCPUs (AMD EPYC).", "first guesses at the step's saddles with the learned potential PET-MAD and D3(BJ) (117 atoms): 200 s on 16 vCPUs (Intel Xeon).", "searches for saddles and their ends with a learned potential, and not DFT, 3 runs (117 atoms): 14 to 268 s each on one shared H100.", "turning groups about their bonds, with no energies: 2 s on 4 vCPUs (AMD EPYC).", "checks of the proposed structures with the learned potential PET-MAD and D3(BJ) (117 atoms): 132 s on 8 vCPUs (Intel Xeon).", "r²SCAN+rVV10 search for saddles and their ends in the DFT code, with the learned potential PET-MAD choosing the steps (117 atoms): 9,695 s on 32 vCPUs (Intel Xeon).", "rev-vdW-DF2 single point of a molecule in the DFT code, with a search for lower electronic states, 2 runs (2 to 13 atoms): 8 to 25 s each on 8 vCPUs (AMD EPYC).", "optB88-vdW single point of a molecule in the DFT code, with a search for lower electronic states, 2 runs (2 to 13 atoms): 9 to 25 s each on 8 vCPUs (AMD EPYC).", "HSE06-D3(BJ) single point of a molecule in the DFT code, with a search for lower electronic states (13 atoms): 9 s on one H200.", "ωB97M-V single point of a molecule in the DFT code, with a search for lower electronic states (13 atoms): 17 s on one H200.", "HSE06-D3(BJ) single point of a molecule in the DFT code, with a search for lower electronic states (2 atoms): 9 s on 8 vCPUs (AMD EPYC).", "ωB97M-V single point of a molecule in the DFT code, with a search for lower electronic states (2 atoms): 21 s on 8 vCPUs (AMD EPYC).", "rev-vdW-DF2 single point, with a search for lower electronic states, 2 runs (104 to 117 atoms): 45 to 138 s each on 16 vCPUs (AMD EPYC, Intel Xeon).", "optB88-vdW single point, with a search for lower electronic states, 2 runs (104 to 117 atoms): 35 to 110 s each on 16 vCPUs (AMD EPYC, Intel Xeon).", "HSE06-D3(BJ) single point, with a search for lower electronic states, 2 runs (104 to 117 atoms): 150 to 817 s each on 16 vCPUs (AMD EPYC, Intel Xeon).", "ωB97M-V single point, with a search for lower electronic states, 2 runs (104 to 117 atoms): 807 to 1,306 s each on 16 vCPUs (AMD EPYC, Intel Xeon).", "rev-vdW-DF2 single points on 4 structures in the DFT code, with a search for lower electronic states (117 atoms): 142 s on 16 vCPUs (AMD EPYC).", "optB88-vdW single points on 4 structures in the DFT code, with a search for lower electronic states (117 atoms): 645 s on 16 vCPUs (Intel Xeon).", "HSE06-D3(BJ) single points on 4 structures in the DFT code, with a search for lower electronic states (117 atoms): 2,670 s on 16 vCPUs (Intel Xeon).", "ωB97M-V single points on 4 structures in the DFT code, with a search for lower electronic states (117 atoms): 3,805 s on 16 vCPUs (AMD EPYC).", "r²SCAN+rVV10 force constants by finite differences in the DFT code, 5 runs (104 to 117 atoms): 114 to 2,794 s each on 16 vCPUs (AMD EPYC, Intel Xeon).", "r²SCAN+rVV10 force constants by finite differences in the DFT code, 2 runs (2 to 13 atoms): 41 to 432 s each on 8 vCPUs (AMD EPYC, Intel Xeon)."]}